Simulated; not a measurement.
{"formula": "K8Sb2Te", "space_group": "Immm", "property": "Mössbauer parameters", "of": {"nucleus": "121Sb"}, "method": {"name": "r²SCAN+rVV10", "program": "dft", "known_error": "In our tests its isomer shifts missed 16 measured ones by 0.5 mm/s on average, and its quadrupole couplings missed 83 measured ones of various elements, three of them Sb's, by 10% in the median."}, "notes": ["The parameters are for atoms at rest. Velocities are for the γ ray of 37.13 keV. The coupling is eQVzz, for the ground level's tabulated quadrupole moment Q of −543 mb (Stone, IAEA, INDC(NDS)-0833, 2021).", "The isomer shift is against InSb, from the density at the nucleus by a straight line that is fitted to the measured shifts of 16 sites. In our tests that line put InSb itself at +0.47 mm/s, and not at zero. How well it ranks similar crystals hasn't been tested.", "Spin–orbit coupling is left out, which can move the gradients at and beside Sb and Te. In our tests it moved some heavy elements' by next to nothing, and Bi's in Bi₂Se₃ by over half.", "The remaining notes are on the crystal's structure and ground state.", "Without spin–orbit coupling, a narrow gap in r²SCAN+rVV10 of a compound of Sb, Te, Hg or Tl can be too wide as well as too narrow."], "structure": {"cell": {"a": 5.873, "b": 8.299, "c": 17.674}, "sites": [["K", "4g", 0, 0.2794, 0], ["K", "4i", 0, 0, 0.1819], ["K", "8l", 0, 0.2346, 0.3466], ["Sb", "4j", 0.5, 0, 0.3204], ["Te", "2b", 0, 0.5, 0.5]], "relaxed_in": "r²SCAN+rVV10", "starting_structure": "a calculated one from the Alexandria database"}, "values": {"sites": {"Sb": {"isomer_shift_mm_per_s": 1.14, "quadrupole_coupling_mm_per_s": 2.43, "Vzz_1e21_V_per_m2": -5.55, "asymmetry": 0.11, "Vzz_axis": "along a"}}}, "ground_state": {"method": "r²SCAN+rVV10", "program": "dft", "energy_above_hull_meV_per_atom": 2, "magnetic_order": "none"}, "notes_on_the_results": {"notes": ["By Löwdin's projections, Sb's valence shell holds 1.76 s and 4.82 p electrons, of which the p orbital along the axis of Vzz holds 1.63 electrons, and the two across it 1.60 each on average. These counts move charge from anions to cations, so they compare only between sites with like neighbours, and to about 0.03 electron. In our tests an imbalance of under 0.2 electron followed the gradient poorly. In a few test crystals an s electron was worth about −19 mm/s of shift, and a p electron +1."]}, "run_times": {"this_property": ["r²SCAN+rVV10 single point with electric field gradients (11 atoms, 120 k-points): 39 s on 4 vCPUs (Intel Xeon).", "r²SCAN+rVV10 single point (11 atoms, 120 k-points): 24 s on 4 vCPUs (AMD EPYC).", "Together these used 4.2 vCPU-minutes."]}}